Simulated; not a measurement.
{"formula": "PaSnBr6", "space_group": "C2/m", "property": "orbital make-up of the electronic states", "method": {"name": "r²SCAN+rVV10, with Löwdin's projections of the states", "program": "our DFT code", "known_error": "In our tests on 61 crystals, our DFT code and VASP agreed within 0.05 eV on a centre and 1 point on a share nine times in ten, but another choice of orbitals often changes a share by 10 to 60% of itself, and typically moves a centre by 0.1 eV, or by 0.3 for an early metal's d and 0.7 for a metal's p."}, "notes": ["Our DFT code projects the states on free atoms' orbitals, made orthogonal by Löwdin's method, and our own script averages over energy, so counts and shares are approximate.", "A shell's centre is the mean energy of the middle 80% of its filled states, over all its element's atoms, and its marks are the means around their 10% and 90% points. Its count includes its share of the bonds, so a formally empty shell has one too.", "Energies are from the valence-band top, and states are counted down to −12 eV, or −17 for Pa 6d, Sn 5s, Sn 5p and Br 4p. A shell may have gaps between its marks, so its centre is a mean and needn't be a level. Weight in a distant band can pull a mark far out, and the centre too.", "In reality the 5f states of Pa are much changed by spin–orbit coupling and by correlation, which are left out, so their figures are only a rough guide.", "The shares of the highest filled and the lowest empty state are means over any states that are degenerate with them. Those within 0.3 eV can differ, since a flatter band nearby can outweigh that state.", "The rest of the states lies in shells that aren't named, such as most elements' outer s, or in no orbital, as between the atoms. Most metals' empty p shells aren't projected on, so their neighbours' counts and shares take in part of that weight.", "The d shell of Pa is wide enough to take in part of the neighbours' states, so its weight in the filled states can be too high.", "These states are calculated without spin–orbit coupling, which would split Br 4p and Sn 5p.", "The remaining notes are on the crystal's structure and ground state.", "Few compounds of Pa have been made, so a missing competing phase is likelier than usual.", "A partly filled 5f shell has several states in r²SCAN, and a calculation can end in one that is up to 0.1 eV per atom above the lowest, with another gap and another ranking of the magnetic orders.", "r²SCAN puts the filled 5f levels of protactinium too high and the empty ones too low, so the real gap may be much wider than r²SCAN's, as it was by 1.5 to 2 eV in our tests of three dioxides.", "With spin–orbit coupling a gap in r²SCAN+rVV10 is usually too narrow, so it needn't be nearer the real one than the gap without.", "r²SCAN+rVV10 can choose the wrong magnetic order, or give one to a crystal that really has none."], "caution": "The crystal's structure or ground state is in some doubt; see the notes after the results.", "values": {"filled_shells": {"Pa 6d": {"electrons_per_atom": 2.2, "centre_eV": null, "lower_mark_eV": null, "upper_mark_eV": -2.8}, "Pa 5f": {"electrons_per_atom": 1.8, "centre_eV": -1.23, "lower_mark_eV": -3.5, "upper_mark_eV": 0.0}, "Sn 5s": {"electrons_per_atom": 1.9, "centre_eV": -6.14, "lower_mark_eV": -8.3, "upper_mark_eV": -1.6}, "Sn 5p": {"electrons_per_atom": 1.4, "centre_eV": null, "lower_mark_eV": null, "upper_mark_eV": -3.7}, "Br 4p": {"electrons_per_atom": 5.2, "centre_eV": -3.41, "lower_mark_eV": -4.7, "upper_mark_eV": -2.4}}, "shares_within_0.3_eV_of_the_valence_band_top_percent": {"Pa 5f": 99}, "shares_within_0.3_eV_of_the_conduction_band_bottom_percent": {"Pa 5f": 84, "Br 4p": 10, "Sn 5p": 3, "the rest": 3}, "shares_of_the_highest_filled_state_percent": {"Pa 5f": 99}, "shares_of_the_lowest_empty_state_percent": {"Pa 5f": 80, "Sn 5p": 10, "Br 4p": 4, "Pa 6d": 1, "the rest": 5}}, "structure": {"cell": {"a": 7.171, "b": 11.615, "c": 7.13, "beta": 106.69}, "sites": [["Pa", "2a", 0, 0, 0], ["Sn", "2d", 0, 0.5, 0.5], ["Br", "4i", 0.2537, 0, 0.7684], ["Br", "8j", 0.2319, 0.1668, 0.2456]], "relaxed_in": "r²SCAN+rVV10", "starting_structure": "a calculated one from the Alexandria database"}, "ground_state": {"method": "r²SCAN+rVV10", "program": "our DFT code", "energy_above_hull_meV_per_atom": 30, "magnetic_order": "antiferromagnetic", "kind_of_order_is_decided_in_this_method": false}, "notes_on_the_results": {"notes": ["Part of Pa 6d lies far down, among the s bands, which pull its lower mark down to −15.7 eV, and can pull its centre too, which comes out at −5.76 eV, so neither is given as a value.", "Part of Sn 5p lies far down, among the s bands, which pull its lower mark down to −15.2 eV, and can pull its centre too, which comes out at −5.58 eV, so neither is given as a value.", "The remaining notes are on the crystal's structure and ground state.", "The ground state's moments on protactinium are the spins alone, without the orbital moments that spin–orbit coupling brings. The real moments on protactinium, and their order, may be quite different, or they may vanish.", "The magnetic order is undecided, since the lowest states are too close to rank with confidence.", "The gap depends on the order: in r²SCAN+rVV10 and on the same k-points, another state, with a net moment of 1.0 μB per formula unit, has a gap that is 0.13 eV narrower."]}, "run_times": {"this_property": ["Our DFT code, r²SCAN+rVV10 single point with density of states (16 atoms, 75 k-points, 400-point k-mesh for the density of states, spin-polarised): 92 s on 16 vCPUs (Intel Xeon)."]}}